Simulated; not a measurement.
{"formula": "YRh2Bi2", "space_group": "Pmmn", "property": "Bader charges", "method": {"name": "r²SCAN, with Bader's analysis of the density", "program": "our DFT code", "known_error": "In our tests on over 100 crystals, our DFT code's and VASP's mean charges of an element differed by 0.01 e in the median, and by about 0.3 e at most, in perchlorates, where our DFT code's match a calculation with all the electrons."}, "notes": ["Sites are numbered by element in the order of the structure's list, and are given only where an element's atoms differ by 0.05 e or more.", "A Bader charge is not an oxidation state: in a salt it's usually smaller, and in an alloy it also counts how the atoms share the space.", "Our own script averages the atoms' charges, and gives any maximum of the density on a bond between two like atoms of a non-metal or metalloid to those atoms.", "Electrons between the atoms, as in an electride, count as an atom's unless the density has a maximum there.", "The values leave out spin–orbit coupling."], "values": {"mean_charges_e": {"Y": 1.66, "Rh": -0.88, "Bi": 0.06}, "charges_of_unlike_sites_e": {"Bi1": 0.14, "Bi2": -0.03}, "mean_basin_volumes_Å3": {"Y": 15.3, "Rh": 21.7, "Bi": 26.8}}, "structure": {"origin_choice": 2, "cell": {"a": 4.624, "b": 4.81, "c": 10.099}, "sites": [["Y", "2a", 0.25, 0.25, 0.1753], ["Rh", "2b", 0.25, 0.75, 0.328], ["Rh", "2b", 0.25, 0.75, 0.993], ["Bi", "2a", 0.25, 0.25, 0.501], ["Bi", "2a", 0.25, 0.25, 0.8372]], "relaxed_in": "r²SCAN", "starting_structure": "a calculated one from the Alexandria database"}, "ground_state": {"method": "r²SCAN", "program": "our DFT code", "energy_above_hull_meV_per_atom": 66, "magnetic_order": "none"}, "run_times": {"this_property": ["Our DFT code, r²SCAN single point with Bader charges (10 atoms, 432 k-points): 36 s on 4 vCPUs (AMD EPYC)."]}}